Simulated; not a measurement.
{"material": "amorphous Ge₂₄Si₁₆Sb₁₅Te₄₅", "nominal_atomic_percent": {"Ge": 24.0, "Sb": 15.0, "Si": 16.0, "Te": 45.0}, "how_its_cells_were_made": "A learned potential (a NEP) cooled 6 melts of about 100 atoms (starting temperature 1200 K) at 0.7 K/ps, under 0.3 GPa, and another, PET-MAD, annealed them. VASP, in r²SCAN+rVV10 without spin, then relaxed each glass's atoms and volume at 0 K. The melts were cooled under a load, which was chosen to bring six trial glasses near their measured densities. So fast a quench leaves more disorder than a real glass has, and the composition may really crystallise or unmix.", "cell": "Number 2 of 6. One cell's values scatter about the glass's.", "atoms_in_the_cell": {"Ge": 24, "Sb": 16, "Si": 16, "Te": 46}, "structure": {"method": "A learned potential's quench, last relaxed in r²SCAN+rVV10 by our DFT code.", "cubic_cell_side_angstrom": 14.866, "positions_angstrom": {"Ge": [[10.06, 11.4, 2.53], [14.01, 8.63, 12.2], [1.72, 1.09, 7.59], [7.66, 5.49, 13.79], [2.75, 9.16, 11.13], [13.42, 11.99, 7.82], [1.75, 2.69, 0.59], [11.01, 6.13, 6.53], [5.44, 4.85, 5.6], [10.34, 8.49, 9.55], [5.81, 3.95, 11.12], [1.85, 0.25, 14.74], [3.95, 3.64, 9.46], [11.58, 8.96, 0.26], [6.78, 12.07, 4.11], [3.77, 1.51, 6.4], [8.18, 9.78, 13.82], [3.9, 14.62, 3.12], [11.9, 4.89, 13.09], [12.42, 8.18, 6.4], [4.82, 2.51, 14.8], [4.9, 14.3, 7.09], [6.78, 10.41, 11.86], [4.63, 7.04, 0.52]], "Sb": [[10.78, 0.84, 13.87], [9.21, 13.05, 4.44], [5.67, 14.56, 1.1], [2.84, 11.13, 1.7], [8.73, 12.06, 0.29], [3.65, 13.14, 9.22], [10.43, 8.79, 2.71], [14.74, 7.74, 7.78], [0.86, 5.15, 11.44], [14.36, 1.69, 6.26], [4.39, 12.72, 5.0], [6.19, 11.73, 1.51], [6.99, 11.05, 8.01], [4.08, 14.1, 13.58], [9.18, 0.15, 2.36], [11.52, 4.27, 8.36]], "Si": [[3.19, 7.58, 4.5], [12.72, 8.35, 3.98], [5.02, 3.24, 7.35], [12.2, 12.27, 2.03], [3.27, 1.91, 4.1], [8.42, 2.83, 6.06], [13.29, 1.4, 13.23], [4.12, 4.13, 3.68], [11.09, 5.12, 4.33], [7.11, 2.4, 7.9], [14.65, 9.59, 3.55], [3.17, 11.66, 13.95], [10.65, 2.46, 6.64], [11.88, 0.36, 10.0], [7.84, 4.99, 5.37], [10.19, 8.76, 13.18]], "Te": [[11.7, 2.66, 4.35], [7.34, 7.79, 0.48], [14.23, 4.2, 7.5], [2.93, 3.55, 13.22], [7.39, 8.79, 9.75], [13.19, 7.0, 14.43], [11.11, 10.26, 11.4], [7.26, 14.76, 8.15], [13.11, 5.99, 3.13], [8.0, 3.97, 9.63], [4.56, 9.61, 13.21], [9.73, 0.53, 11.26], [4.54, 7.08, 6.6], [0.75, 2.16, 3.75], [1.58, 7.42, 12.95], [12.13, 14.79, 2.12], [1.4, 11.3, 12.18], [7.31, 1.58, 4.18], [13.36, 2.27, 10.83], [1.54, 13.73, 2.17], [13.68, 11.87, 4.07], [10.34, 3.49, 14.83], [13.4, 6.72, 10.24], [4.21, 10.56, 8.23], [14.76, 14.22, 13.28], [6.69, 2.29, 12.91], [2.37, 1.67, 10.07], [7.22, 9.82, 5.36], [13.07, 13.04, 10.29], [8.56, 6.87, 6.87], [1.99, 5.49, 3.77], [9.73, 6.48, 12.21], [11.07, 10.17, 7.43], [12.71, 11.36, 14.59], [14.04, 3.1, 0.07], [5.65, 6.31, 12.14], [11.23, 0.14, 7.54], [8.91, 5.35, 3.1], [1.44, 13.36, 7.37], [2.64, 5.89, 9.39], [4.81, 8.5, 2.86], [0.77, 9.23, 1.28], [5.63, 4.58, 1.65], [6.62, 12.76, 11.0], [1.56, 9.38, 5.38], [0.16, 10.18, 9.08]]}}, "density": {"method": "The volume that VASP's r²SCAN+rVV10 gave after the learned potential's quench.", "known_error": "It was about 4% under the measured density in 32 chalcogenide glasses and films.", "g_per_cm3": 5.06}, "thermal_conductivity": {"method": "Calculated by the harmonic theory of Allen and Feldman, in r²SCAN+rVV10 without spin, by our plane-wave PAW DFT code. That relaxed the cell's atoms again at its volume, to 0.003 eV/Å, and found its force constants by perturbation theory, at 300 eV and Γ. They were interpolated to 4×4×4 wavevectors, with the long-ranged forces of the Born charges. A mode's diffusivity sums its couplings to the others by the heat flux, and we gave that sum's delta function a Gaussian's standard deviation of 0.34 meV, which is four spacings of the lower half of the modes. The modes have Bose–Einstein statistics, and the structure is frozen at every temperature. Anharmonicity, the long free paths of sound waves, any electrons' heat and a film's interfaces are left out.", "known_error": "It usually reads low, and it failed its check on changes. For about 35 chalcogenide glasses and films at room temperature, it gave a median of about 0.75 of the measured value, and 0.6 to 1.15 for eight in ten. Most bulk selenides read about 0.7, as did Ge₂Sb₂Te₅, the best-measured film, while one laboratory's films and two Te-rich glasses mostly read high. It followed the changes among bulk Ge–Ga–Se glasses, but among like tellurides it did worse than assuming none. Other temperatures are unchecked, and many such glasses soften or crystallise below 600 K.", "at_300_k_w_per_m_k": 0.14, "along_x_y_and_z_at_300_k_w_per_m_k": [0.151, 0.138, 0.132], "by_temperature_w_per_m_k": {"100 K": 0.13, "150 K": 0.136, "200 K": 0.138, "250 K": 0.139, "300 K": 0.14, "400 K": 0.141, "500 K": 0.141, "600 K": 0.141}}, "dielectric_response": {"method": "Perturbation theory in r²SCAN+rVV10 by our DFT code, on one shifted k-point, with the ions' part from the harmonic modes at Γ. One soft mode can dominate that part in a cell.", "known_error": "These weren't checked against measurements, and defect levels in a quenched cell's gap can inflate them. In 99 chalcogenide cells the electronic constant was a median 6% above that of a method in VASP, and the static one 9%. In this cell, the program warned that the k-points may be too few for this response.", "electronic_dielectric_constant": 14.4, "static_dielectric_constant": 21.9, "mean_born_charges_e": {"Ge": 1.47, "Sb": 1.22, "Si": 1.28, "Te": -1.64}}, "run_times": ["r²SCAN+rVV10 relaxation, perturbation theory with a field and Allen–Feldman sums in our DFT code (102 atoms): 2,315 s on 16 vCPUs (AMD EPYC)."]}